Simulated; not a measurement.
{"material": "amorphous Al₀.₈Tm₀.₂O₁.₅ on GaAs", "family": "amorphous insulators on silicon, germanium and other cubic channels", "design": {"channel": "GaAs", "host": "Al", "guest": "Tm", "share": 0.2, "nitrogen": 0}, "what": "one periodic stack of amorphous Al₀.₈Tm₀.₂O₁.₅ and GaAs(001), with two interfaces", "formula": "Al48Ga48Tm12As40O102", "method": "A stack is periodic, with two abrupt interfaces on GaAs(001), and has no native oxide, interlayer, hydrogen or fixed charge. Both of the channel's faces end in Ga. The insulator has just enough extra anions to take the electrons of the faces' cut bonds. The insulator was melted and quenched between the faces by the learned potential PET-MAD, with every mass set to 25 u, under restraints that keep the channel whole, its back bonds free of anions, the anions apart and the film unpolarised. Then r²SCAN relaxed it for up to about eight steps at one k-point, with the channel's inner planes held, and lined up the two sides by the potentials at their atoms. The insulator's edges are medians over 6 cells of the glass alone, which PET-MAD quenched and r²SCAN relaxed. They are from PBE0 with 1/ε∞ of exact exchange, in one snapshot of PET-MAD's zero-point and 300 K vibrations. The channel's edges are HSE06's at r²SCAN's lattice, with the valence edge raised as spin–orbit coupling raises r²SCAN's. The code is our DFT code, but for the channel's lattice and spin–orbit shift and the glass's ε∞, which are VASP's.", "check_against_measurements": {"summary": "This method failed its check, against internal photoemission from one group on 12 channels and photoemission from seven groups on silicon. Between channels, a change in the insulator's conduction edge over the channel's valence edge was 0.68 eV off (root mean square), where 0.5 was allowed and predicting no change gives 0.70. A change of insulator was 0.69 eV off for electrons, against 0.64, and 0.87 for holes, against 0.92. Without silica, both were about twice as far off as predicting no change. Against internal photoemission, the conduction edges of insulators other than silica lay 0.5 eV too low on silicon, on average, and 0.5 eV too high on germanium. Barriers for holes were 0.7 eV too high on average, and Al₂O₃'s and HfO₂'s on silicon 0.9 to 2.3 eV too high. Nine of the alloy channels weren't compared, SiGe among them. The channel's gap, which the barrier for electrons subtracts, is unchecked, as are the density, the permittivity and the bonds.", "properties": {}}, "known_limit": "Where our DFT code holds a lanthanide's 4f shell in the core, it uses pslibrary's PAW files with an added f projector. That projector was set by agreement with VASP, so a repeat in VASP isn't wholly independent.", "caveats": ["The potential feels no long-range field, and it sets where the ions near the interface end up, and so the interface's dipole. Melting eight pairs again in r²SCAN moved their mean barriers by up to 0.7 eV, and the standard errors leave that out.", "A stack has a gap if r²SCAN gives it over 0.3 eV at its one k-point. The others are averaged in, and the mean is unsound if they are the majority.", "The learned potential treated Tm as Lu. DFT has Tm with its 4f shell in the core, so the edges leave out any 4f levels.", "By our own rule, a cell is partly crystallised if its cations' strongest Bragg peak is over half a perfect crystal's. Glassy ones have 0.15 to 0.4 of it, and some lie between.", "The hybrid's gaps of these glasses can miss those of real films by about 2 eV either way. Silica's is 9.9 eV against a measured 8.9 (Afanas'ev and Stesmans, 2000)."], "against_photoemission": "This very pair wasn't compared. In the check's Al₂O₃ on GaAs, the insulator's conduction edge over the channel's valence edge is 0.12 eV below one group's measured value, and the barrier for holes is 1.19 eV above what follows from that group's gap of the insulator. This design may miss by another amount.", "this_stack": {"electron_barrier_ev": 2.044, "hole_barrier_ev": 3.64, "r2scan_gap_at_one_k_point_ev": 1.797}, "mean_of_all_stacks": {"electron_barrier_ev": 2.461, "hole_barrier_ev": 3.223, "percent_with_a_gap": 100.0}, "partly_crystallised": false, "strongest_bragg_peak_of_the_cations": 0.21, "mean_atom_of_the_channel_faces": {"bonds_to_insulator_anions": 2.062, "bonds_to_insulator_cations": 0.375, "bonds_along_the_face": 0.0, "share_with_under_four_bonds": 0.062}, "largest_force_left_ev_angstrom": 0.07, "quench_ps": 13.8, "structure_from_learned_potential": {"lattice_angstrom": [[11.336, 0.0, 0.0], [0.0, 11.336, 0.0], [0.0, 0.0, 32.036]], "sites_fractional": [["Ga", 0.0245, 0.0051, 0.4451], ["Ga", 0.2157, 0.2519, 0.4377], ["Ga", 0.0083, 0.518, 0.4277], ["Ga", 0.2347, 0.7226, 0.4475], ["Ga", 0.5336, 0.0102, 0.4446], ["Ga", 0.7362, 0.2368, 0.4455], ["Ga", 0.5385, 0.5372, 0.4486], ["Ga", 0.7334, 0.7643, 0.4392], ["As", 0.1252, 0.3801, 0.3883], ["As", 0.3788, 0.1308, 0.4066], ["As", 0.1337, 0.8692, 0.4009], ["As", 0.3806, 0.6223, 0.4022], ["As", 0.6301, 0.3823, 0.403], ["As", 0.8816, 0.1247, 0.4017], ["As", 0.6186, 0.8824, 0.3916], ["As", 0.8687, 0.6447, 0.3956], ["Ga", 0.9953, 0.2448, 0.3526], ["Ga", 0.256, 0.0004, 0.3567], ["Ga", 0.0037, 0.7582, 0.3532], ["Ga", 0.2608, 0.5065, 0.3525], ["Ga", 0.501, 0.2547, 0.357], ["Ga", 0.7554, 0.0064, 0.354], ["Ga", 0.4956, 0.7478, 0.3536], ["Ga", 0.7533, 0.5027, 0.3545], ["As", 0.125, 0.125, 0.3096], ["As", 0.375, 0.375, 0.3096], ["As", 0.125, 0.625, 0.3096], ["As", 0.375, 0.875, 0.3096], ["As", 0.625, 0.125, 0.3096], ["As", 0.875, 0.375, 0.3096], ["As", 0.625, 0.625, 0.3096], ["As", 0.875, 0.875, 0.3096], ["Ga", 0.0, 0.0, 0.2654], ["Ga", 0.25, 0.25, 0.2654], ["Ga", 0.0, 0.5, 0.2654], ["Ga", 0.25, 0.75, 0.2654], ["Ga", 0.5, 0.0, 0.2654], ["Ga", 0.75, 0.25, 0.2654], ["Ga", 0.5, 0.5, 0.2654], ["Ga", 0.75, 0.75, 0.2654], ["As", 0.125, 0.375, 0.2212], ["As", 0.375, 0.125, 0.2212], ["As", 0.125, 0.875, 0.2212], ["As", 0.375, 0.625, 0.2212], ["As", 0.625, 0.375, 0.2212], ["As", 0.875, 0.125, 0.2212], ["As", 0.625, 0.875, 0.2212], ["As", 0.875, 0.625, 0.2212], ["Ga", 0.0, 0.25, 0.1769], ["Ga", 0.25, 0.0, 0.1769], ["Ga", 0.0, 0.75, 0.1769], ["Ga", 0.25, 0.5, 0.1769], ["Ga", 0.5, 0.25, 0.1769], ["Ga", 0.75, 0.0, 0.1769], ["Ga", 0.5, 0.75, 0.1769], ["Ga", 0.75, 0.5, 0.1769], ["As", 0.125, 0.125, 0.1327], ["As", 0.375, 0.375, 0.1327], ["As", 0.125, 0.625, 0.1327], ["As", 0.375, 0.875, 0.1327], ["As", 0.625, 0.125, 0.1327], ["As", 0.875, 0.375, 0.1327], ["As", 0.625, 0.625, 0.1327], ["As", 0.875, 0.875, 0.1327], ["Ga", 0.9925, 0.0065, 0.0906], ["Ga", 0.2432, 0.2594, 0.087], ["Ga", 0.9978, 0.5009, 0.0858], ["Ga", 0.2549, 0.7438, 0.0873], ["Ga", 0.503, 0.999, 0.0896], ["Ga", 0.7469, 0.2608, 0.0883], ["Ga", 0.4957, 0.5002, 0.0861], ["Ga", 0.748, 0.754, 0.0886], ["As", 0.1295, 0.3879, 0.0367], ["As", 0.3772, 0.13, 0.0469], ["As", 0.12, 0.8806, 0.049], ["As", 0.3849, 0.6297, 0.0394], ["As", 0.6328, 0.394, 0.0391], ["As", 0.8785, 0.1392, 0.0475], ["As", 0.636, 0.8889, 0.0439], ["As", 0.8636, 0.6286, 0.0428], ["Ga", 0.9982, 0.2538, 0.9986], ["Ga", 0.2756, 0.9727, 0.0112], ["Ga", 0.0149, 0.7424, 0.0067], ["Ga", 0.2436, 0.5378, 0.99], ["Ga", 0.5415, 0.2208, 0.0108], ["Ga", 0.7448, 0.0375, 0.0009], ["Ga", 0.5121, 0.7809, 0.9966], ["Ga", 0.7234, 0.5537, 0.9851], ["O", 0.3938, 0.4221, 0.7031], ["O", 0.5073, 0.5762, 0.8794], ["Tm", 0.3672, 0.7954, 0.6337], ["Al", 0.1749, 0.6783, 0.7132], ["Al", 0.1614, 0.3344, 0.6311], ["Tm", 0.0066, 0.813, 0.633], ["O", 0.5933, 0.1159, 0.5951], ["O", 0.048, 0.9173, 0.787], ["O", 0.6703, 0.0926, 0.4621], ["O", 0.0322, 0.4047, 0.6093], ["Al", 0.058, 0.5567, 0.5883], ["Al", 0.0125, 0.4465, 0.8652], ["O", 0.7227, 0.2849, 0.503], ["Al", 0.0907, 0.2215, 0.5104], ["O", 0.1071, 0.115, 0.5494], ["O", 0.2436, 0.2006, 0.7213], ["Tm", 0.3269, 0.105, 0.8488], ["O", 0.1857, 0.4086, 0.6793], ["O", 0.9461, 0.2052, 0.8474], ["Tm", 0.515, 0.6577, 0.8072], ["Al", 0.1156, 0.1554, 0.7509], ["O", 0.2955, 0.7678, 0.4981], ["O", 0.774, 0.2436, 0.7939], ["Al", 0.6468, 0.4921, 0.8787], ["Al", 0.5173, 0.4372, 0.7352], ["Al", 0.6309, 0.2598, 0.6025], ["O", 0.4709, 0.4748, 0.7863], ["O", 0.9267, 0.4247, 0.462], ["Al", 0.6124, 0.2152, 0.6964], ["O", 0.6177, 0.5208, 0.7064], ["O", 0.0247, 0.9566, 0.591], ["O", 0.9535, 0.2805, 0.5263], ["Al", 0.3575, 0.8787, 0.9366], ["O", 0.0225, 0.9357, 0.4951], ["Al", 0.6669, 0.6634, 0.7256], ["O", 0.8696, 0.8479, 0.7339], ["Al", 0.2607, 0.3716, 0.9007], ["O", 0.675, 0.6286, 0.6304], ["O", 0.7245, 0.6224, 0.86], ["O", 0.1173, 0.338, 0.8802], ["O", 0.32, 0.6795, 0.8361], ["O", 0.3142, 0.7359, 0.9111], ["O", 0.3053, 0.4606, 0.8574], ["Al", 0.6587, 0.4176, 0.5269], ["Al", 0.8008, 0.2715, 0.8483], ["O", 0.2837, 0.5418, 0.5283], ["O", 0.7863, 0.2682, 0.5887], ["O", 0.5552, 0.8279, 0.8393], ["O", 0.0712, 0.5763, 0.7376], ["Tm", 0.5755, 0.24, 0.8066], ["Al", 0.0054, 0.6256, 0.9354], ["Al", 0.8182, 0.2123, 0.5392], ["O", 0.1208, 0.8088, 0.8507], ["O", 0.3928, 0.2631, 0.8188], ["O", 0.6284, 0.129, 0.9787], ["Al", 0.3487, 0.5939, 0.8877], ["Al", 0.8694, 0.2214, 0.7521], ["O", 0.9438, 0.9725, 0.6769], ["O", 0.112, 0.6304, 0.9763], ["Al", 0.9949, 0.947, 0.7317], ["O", 0.8879, 0.5363, 0.9523], ["O", 0.3504, 0.8376, 0.9927], ["O", 0.696, 0.6575, 0.7796], ["O", 0.7967, 0.4541, 0.6449], ["O", 0.2767, 0.4273, 0.6091], ["O", 0.1892, 0.3343, 0.493], ["Al", 0.2057, 0.1287, 0.9312], ["Al", 0.7162, 0.9779, 0.4999], ["O", 0.6851, 0.4562, 0.9318], ["Al", 0.1504, 0.056, 0.6002], ["O", 0.1542, 0.6856, 0.583], ["O", 0.5302, 0.068, 0.8345], ["O", 0.3879, 0.8836, 0.6918], ["O", 0.7312, 0.0149, 0.661], ["Tm", 0.7056, 0.9747, 0.8585], ["O", 0.4999, 0.7044, 0.744], ["O", 0.0084, 0.3039, 0.7485], ["Tm", 0.3117, 0.0566, 0.6814], ["O", 0.653, 0.8079, 0.7008], ["O", 0.7919, 0.8657, 0.4763], ["Al", 0.0937, 0.2075, 0.8472], ["Al", 0.5121, 0.8477, 0.7227], ["O", 0.534, 0.4903, 0.5046], ["Al", 0.8252, 0.6097, 0.6485], ["O", 0.6555, 0.3607, 0.8496], ["Al", 0.985, 0.0012, 0.5405], ["O", 0.8565, 0.006, 0.96], ["O", 0.1066, 0.1468, 0.4618], ["O", 0.7371, 0.858, 0.9077], ["O", 0.8291, 0.8527, 0.8281], ["Al", 0.3451, 0.4044, 0.8084], ["O", 0.5607, 0.288, 0.7413], ["O", 0.7886, 0.4896, 0.5374], ["O", 0.9392, 0.6815, 0.7925], ["O", 0.0484, 0.5851, 0.8853], ["O", 0.6718, 0.7892, 0.5575], ["Tm", 0.6011, 0.7381, 0.9061], ["O", 0.2748, 0.6453, 0.672], ["O", 0.2658, 0.0053, 0.9546], ["Al", 0.3293, 0.4985, 0.6582], ["Al", 0.788, 0.8804, 0.6864], ["O", 0.1476, 0.0989, 0.881], ["O", 0.2136, 0.7489, 0.7605], ["O", 0.9572, 0.6315, 0.6202], ["O", 0.9393, 0.2175, 0.6496], ["Tm", 0.9274, 0.132, 0.9137], ["O", 0.2318, 0.4128, 0.7687], ["O", 0.082, 0.1687, 0.9592], ["O", 0.0415, 0.4708, 0.8134], ["Al", 0.0732, 0.4364, 0.7625], ["O", 0.1693, 0.1663, 0.8027], ["Al", 0.8884, 0.3428, 0.6248], ["O", 0.5094, 0.1043, 0.677], ["Tm", 0.5332, 0.7635, 0.5196], ["O", 0.4058, 0.7018, 0.5711], ["Al", 0.6234, 0.4855, 0.6509], ["O", 0.2891, 0.4942, 0.9339], ["O", 0.3204, 0.9363, 0.8061], ["O", 0.6196, 0.6682, 0.9692], ["O", 0.8844, 0.2834, 0.9567], ["O", 0.2522, 0.9518, 0.6241], ["O", 0.9464, 0.9561, 0.8855], ["O", 0.3131, 0.2305, 0.9117], ["O", 0.6103, 0.6791, 0.464], ["O", 0.5742, 0.3717, 0.5708], ["O", 0.1368, 0.5856, 0.4592], ["O", 0.8247, 0.6364, 0.7042], ["Al", 0.2012, 0.9005, 0.7723], ["Tm", 0.1215, 0.6505, 0.8133], ["Al", 0.8755, 0.8836, 0.928], ["Al", 0.1657, 0.4876, 0.5015], ["O", 0.164, 0.9961, 0.729], ["Al", 0.588, 0.0213, 0.637], ["O", 0.7689, 0.192, 0.7096], ["O", 0.5569, 0.9377, 0.4973], ["O", 0.6107, 0.3187, 0.6535], ["Al", 0.2672, 0.6903, 0.5445], ["Al", 0.2679, 0.3491, 0.7196], ["O", 0.87, 0.3965, 0.8782], ["Tm", 0.4235, 0.4893, 0.5704], ["Al", 0.2755, 0.8157, 0.8622], ["Al", 0.8594, 0.1068, 0.6722], ["O", 0.9642, 0.0984, 0.7446], ["O", 0.832, 0.0579, 0.532], ["Al", 0.6713, 0.7755, 0.6108], ["O", 0.0538, 0.7681, 0.6977], ["O", 0.3439, 0.9407, 0.8841], ["O", 0.0418, 0.5095, 0.535], ["Al", 0.4826, 0.938, 0.8084], ["O", 0.7558, 0.1456, 0.8789], ["O", 0.8145, 0.8001, 0.638], ["O", 0.5329, 0.9576, 0.7589], ["O", 0.5109, 0.8599, 0.9421], ["Al", 0.8319, 0.4063, 0.9316], ["Al", 0.9384, 0.6992, 0.7356], ["O", 0.1937, 0.1803, 0.6299], ["Al", 0.7978, 0.7008, 0.8175], ["O", 0.9572, 0.7698, 0.9497], ["Al", 0.9141, 0.4363, 0.515], ["Al", 0.9843, 0.8867, 0.8371], ["O", 0.4718, 0.5242, 0.6343], ["O", 0.549, 0.8716, 0.6256]]}, "structure_after_r2scan": {"lattice_angstrom": [[11.336, 0.0, 0.0], [0.0, 11.336, 0.0], [0.0, 0.0, 32.036]], "sites_fractional": [["Ga", 0.0221, 0.9974, 0.445], ["Ga", 0.2098, 0.2465, 0.4389], ["Ga", 0.0042, 0.5163, 0.4284], ["Ga", 0.2321, 0.7169, 0.4486], ["Ga", 0.5254, 0.0047, 0.4441], ["Ga", 0.7314, 0.2313, 0.4447], ["Ga", 0.5356, 0.5302, 0.4492], ["Ga", 0.7299, 0.7583, 0.4388], ["As", 0.1222, 0.3777, 0.3893], ["As", 0.3742, 0.129, 0.4069], ["As", 0.1341, 0.8649, 0.4011], ["As", 0.3787, 0.6184, 0.403], ["As", 0.6282, 0.3793, 0.4027], ["As", 0.8795, 0.1205, 0.4022], ["As", 0.615, 0.8788, 0.3914], ["As", 0.8673, 0.6424, 0.3956], ["Ga", 0.993, 0.2425, 0.353], ["Ga", 0.254, 0.9989, 0.3567], ["Ga", 0.0031, 0.7563, 0.3532], ["Ga", 0.2584, 0.5041, 0.3531], ["Ga", 0.4989, 0.2525, 0.357], ["Ga", 0.7529, 0.0037, 0.3542], ["Ga", 0.4926, 0.7444, 0.3536], ["Ga", 0.752, 0.501, 0.3544], ["As", 0.125, 0.125, 0.3096], ["As", 0.375, 0.375, 0.3096], ["As", 0.125, 0.625, 0.3096], ["As", 0.375, 0.875, 0.3096], ["As", 0.625, 0.125, 0.3096], ["As", 0.875, 0.375, 0.3096], ["As", 0.625, 0.625, 0.3096], ["As", 0.875, 0.875, 0.3096], ["Ga", 0.0, 0.0, 0.2654], ["Ga", 0.25, 0.25, 0.2654], ["Ga", 0.0, 0.5, 0.2654], ["Ga", 0.25, 0.75, 0.2654], ["Ga", 0.5, 0.0, 0.2654], ["Ga", 0.75, 0.25, 0.2654], ["Ga", 0.5, 0.5, 0.2654], ["Ga", 0.75, 0.75, 0.2654], ["As", 0.125, 0.375, 0.2212], ["As", 0.375, 0.125, 0.2212], ["As", 0.125, 0.875, 0.2212], ["As", 0.375, 0.625, 0.2212], ["As", 0.625, 0.375, 0.2212], ["As", 0.875, 0.125, 0.2212], ["As", 0.625, 0.875, 0.2212], ["As", 0.875, 0.625, 0.2212], ["Ga", 0.0, 0.25, 0.1769], ["Ga", 0.25, 0.0, 0.1769], ["Ga", 0.0, 0.75, 0.1769], ["Ga", 0.25, 0.5, 0.1769], ["Ga", 0.5, 0.25, 0.1769], ["Ga", 0.75, 0.0, 0.1769], ["Ga", 0.5, 0.75, 0.1769], ["Ga", 0.75, 0.5, 0.1769], ["As", 0.125, 0.125, 0.1327], ["As", 0.375, 0.375, 0.1327], ["As", 0.125, 0.625, 0.1327], ["As", 0.375, 0.875, 0.1327], ["As", 0.625, 0.125, 0.1327], ["As", 0.875, 0.375, 0.1327], ["As", 0.625, 0.625, 0.1327], ["As", 0.875, 0.875, 0.1327], ["Ga", 0.9958, 0.002, 0.0906], ["Ga", 0.2449, 0.2559, 0.0868], ["Ga", 0.9991, 0.4984, 0.0859], ["Ga", 0.2562, 0.7401, 0.0869], ["Ga", 0.5042, 0.9975, 0.089], ["Ga", 0.7502, 0.2559, 0.0883], ["Ga", 0.4986, 0.4963, 0.086], ["Ga", 0.7492, 0.7521, 0.0887], ["As", 0.1257, 0.3783, 0.0369], ["As", 0.3755, 0.1251, 0.0456], ["As", 0.1179, 0.8722, 0.0483], ["As", 0.3818, 0.6192, 0.0391], ["As", 0.6356, 0.3862, 0.0393], ["As", 0.8769, 0.1287, 0.0478], ["As", 0.6332, 0.8808, 0.0437], ["As", 0.8631, 0.6225, 0.0439], ["Ga", 0.9943, 0.2413, 0.9987], ["Ga", 0.2747, 0.9638, 0.0114], ["Ga", 0.0135, 0.7315, 0.0063], ["Ga", 0.2386, 0.5226, 0.99], ["Ga", 0.5423, 0.2141, 0.0102], ["Ga", 0.7441, 0.0253, 0.0009], ["Ga", 0.5091, 0.7667, 0.9973], ["Ga", 0.7256, 0.5401, 0.9868], ["O", 0.3824, 0.3994, 0.7035], ["O", 0.5, 0.5542, 0.8803], ["Tm", 0.3496, 0.7717, 0.6335], ["Al", 0.1632, 0.6556, 0.7142], ["Al", 0.1513, 0.3146, 0.6304], ["Tm", 0.0022, 0.7973, 0.6332], ["O", 0.5837, 0.0965, 0.5956], ["O", 0.0402, 0.8916, 0.7867], ["O", 0.6631, 0.0873, 0.4599], ["O", 0.0222, 0.3852, 0.6097], ["Al", 0.0589, 0.5391, 0.5913], ["Al", 0.0029, 0.4238, 0.8656], ["O", 0.7142, 0.2762, 0.5023], ["Al", 0.0836, 0.2118, 0.5111], ["O", 0.0952, 0.1028, 0.5498], ["O", 0.2327, 0.1777, 0.7215], ["Tm", 0.3175, 0.0832, 0.8487], ["O", 0.1764, 0.3856, 0.6789], ["O", 0.9387, 0.1856, 0.8468], ["Tm", 0.5073, 0.6348, 0.8078], ["Al", 0.107, 0.1293, 0.7514], ["O", 0.2938, 0.7603, 0.4996], ["O", 0.764, 0.2127, 0.7941], ["Al", 0.6395, 0.4698, 0.8787], ["Al", 0.5068, 0.4143, 0.7349], ["Al", 0.6214, 0.2409, 0.6019], ["O", 0.4613, 0.4515, 0.7862], ["O", 0.9253, 0.4258, 0.4642], ["Al", 0.6042, 0.193, 0.6959], ["O", 0.6078, 0.4984, 0.7069], ["O", 0.0103, 0.9407, 0.5898], ["O", 0.9463, 0.2728, 0.526], ["Al", 0.3516, 0.8607, 0.9374], ["O", 0.019, 0.9247, 0.4944], ["Al", 0.657, 0.6405, 0.7259], ["O", 0.8577, 0.8271, 0.7338], ["Al", 0.253, 0.3528, 0.9004], ["O", 0.6652, 0.6064, 0.6308], ["O", 0.7165, 0.6011, 0.8601], ["O", 0.1097, 0.3169, 0.8802], ["O", 0.313, 0.6596, 0.8376], ["O", 0.3072, 0.716, 0.9127], ["O", 0.2959, 0.4419, 0.8571], ["Al", 0.6517, 0.4069, 0.5276], ["Al", 0.7924, 0.2486, 0.8483], ["O", 0.2775, 0.5319, 0.5279], ["O", 0.776, 0.2518, 0.588], ["O", 0.5473, 0.8058, 0.8399], ["O", 0.059, 0.553, 0.7373], ["Tm", 0.5664, 0.2184, 0.8063], ["Al", 0.9982, 0.6056, 0.9365], ["Al", 0.8114, 0.204, 0.538], ["O", 0.1122, 0.7857, 0.8515], ["O", 0.3828, 0.2418, 0.8191], ["O", 0.6282, 0.1185, 0.9796], ["Al", 0.3414, 0.5743, 0.8883], ["Al", 0.8607, 0.1941, 0.7522], ["O", 0.9374, 0.9498, 0.676], ["O", 0.1063, 0.6151, 0.9772], ["Al", 0.9882, 0.9197, 0.7306], ["O", 0.8807, 0.5156, 0.9545], ["O", 0.3477, 0.8269, 0.9945], ["O", 0.6873, 0.6359, 0.7798], ["O", 0.7887, 0.4345, 0.6453], ["O", 0.2612, 0.415, 0.6082], ["O", 0.182, 0.3258, 0.4941], ["Al", 0.2004, 0.1128, 0.9316], ["Al", 0.7105, 0.9738, 0.4969], ["O", 0.6772, 0.4388, 0.9319], ["Al", 0.1355, 0.0393, 0.6003], ["O", 0.1537, 0.6729, 0.586], ["O", 0.5205, 0.0458, 0.8342], ["O", 0.3761, 0.8603, 0.6913], ["O", 0.7227, 0.9902, 0.6607], ["Tm", 0.6985, 0.9551, 0.8581], ["O", 0.49, 0.6806, 0.7444], ["O", 0.998, 0.2795, 0.7493], ["Tm", 0.3004, 0.0347, 0.6812], ["O", 0.6416, 0.7839, 0.7008], ["O", 0.7885, 0.8599, 0.4758], ["Al", 0.0858, 0.1866, 0.847], ["Al", 0.4999, 0.823, 0.7223], ["O", 0.5296, 0.4846, 0.5057], ["Al", 0.8179, 0.591, 0.6484], ["O", 0.649, 0.3391, 0.8493], ["Al", 0.9748, 0.9888, 0.5393], ["O", 0.8542, 0.9873, 0.9603], ["O", 0.1026, 0.1391, 0.4623], ["O", 0.7305, 0.8396, 0.9079], ["O", 0.822, 0.8296, 0.8286], ["Al", 0.3348, 0.3826, 0.8083], ["O", 0.5524, 0.2659, 0.7407], ["O", 0.7819, 0.4757, 0.5399], ["O", 0.931, 0.6588, 0.7928], ["O", 0.0398, 0.5609, 0.8867], ["O", 0.6601, 0.767, 0.5581], ["Tm", 0.5966, 0.7155, 0.9071], ["O", 0.2619, 0.623, 0.6728], ["O", 0.262, 0.9902, 0.9549], ["Al", 0.3175, 0.4768, 0.6586], ["Al", 0.7766, 0.8555, 0.6863], ["O", 0.1372, 0.0809, 0.8824], ["O", 0.2056, 0.7231, 0.7616], ["O", 0.9567, 0.6118, 0.6233], ["O", 0.9281, 0.1941, 0.648], ["Tm", 0.9247, 0.1136, 0.9139], ["O", 0.2203, 0.3903, 0.7689], ["O", 0.0791, 0.1553, 0.9603], ["O", 0.0312, 0.4486, 0.8139], ["Al", 0.0603, 0.4137, 0.7627], ["O", 0.1616, 0.1401, 0.8032], ["Al", 0.8787, 0.3228, 0.6247], ["O", 0.5007, 0.0818, 0.677], ["Tm", 0.5241, 0.7531, 0.5185], ["O", 0.3998, 0.6859, 0.5717], ["Al", 0.6151, 0.4642, 0.6512], ["O", 0.2821, 0.4751, 0.9342], ["O", 0.3109, 0.9111, 0.8072], ["O", 0.6224, 0.6547, 0.9714], ["O", 0.8779, 0.2651, 0.9574], ["O", 0.2307, 0.9294, 0.6255], ["O", 0.9394, 0.9363, 0.885], ["O", 0.307, 0.2123, 0.911], ["O", 0.6081, 0.6714, 0.4635], ["O", 0.5653, 0.3546, 0.5704], ["O", 0.1323, 0.5824, 0.4604], ["O", 0.8143, 0.6149, 0.7045], ["Al", 0.1935, 0.8753, 0.7725], ["Tm", 0.1149, 0.6261, 0.8144], ["Al", 0.8692, 0.8652, 0.9276], ["Al", 0.1573, 0.4796, 0.5017], ["O", 0.1582, 0.9719, 0.7293], ["Al", 0.579, 0.9991, 0.6368], ["O", 0.7608, 0.1673, 0.7091], ["O", 0.5533, 0.9298, 0.4964], ["O", 0.602, 0.2975, 0.6533], ["Al", 0.2614, 0.6788, 0.545], ["Al", 0.2562, 0.3263, 0.7197], ["O", 0.861, 0.3739, 0.879], ["Tm", 0.4155, 0.4766, 0.5704], ["Al", 0.2673, 0.7951, 0.8633], ["Al", 0.8507, 0.0827, 0.6713], ["O", 0.9571, 0.0721, 0.7444], ["O", 0.8241, 0.0498, 0.53], ["Al", 0.6598, 0.7529, 0.6112], ["O", 0.0446, 0.7523, 0.7004], ["O", 0.3353, 0.9205, 0.8849], ["O", 0.0385, 0.5008, 0.5374], ["Al", 0.4737, 0.9143, 0.8088], ["O", 0.7495, 0.1249, 0.88], ["O", 0.806, 0.7746, 0.6384], ["O", 0.5205, 0.9316, 0.7589], ["O", 0.5052, 0.8395, 0.9426], ["Al", 0.8221, 0.3866, 0.9322], ["Al", 0.9269, 0.6778, 0.7362], ["O", 0.1869, 0.1612, 0.6297], ["Al", 0.7898, 0.6785, 0.8174], ["O", 0.9499, 0.7508, 0.9499], ["Al", 0.9096, 0.4306, 0.5171], ["Al", 0.9772, 0.8638, 0.8369], ["O", 0.4608, 0.5019, 0.6352], ["O", 0.5376, 0.8499, 0.6263]]}, "definitions": "The barrier for holes is the channel's valence edge less the insulator's, and that for electrons is the insulator's conduction edge less the channel's. By our own rule, the glass's valence edge passes over one filled level for every 20 anions, which in oxides usually puts it 0.2 to 0.7 eV under the highest, and with nitrogen can put it further. Its conduction edge passes over up to as many empty levels that are spread over fewer than ten atoms.", "run_times": ["r²SCAN and HSE06 on the channel's crystal in our DFT code (8 atoms): 46 s on 16 vCPUs (Intel Xeon).", "melt, quench and vibrations of the glass with PET-MAD, 6 runs (115 atoms): 1,671 to 4,389 s each on 4 vCPUs (AMD EPYC, Intel Xeon).", "r²SCAN relaxation of the glass in our DFT code, 6 runs (115 atoms): 148 to 397 s each on 16 vCPUs (AMD EPYC, Intel Xeon).", "levels of the glass in our DFT code, once with HSE06 and twice with dielectric-dependent PBE0, 6 runs (115 atoms): 189 to 371 s each on 16 vCPUs (AMD EPYC, Intel Xeon).", "melt and quench of the insulator on the channel with PET-MAD, 10 runs (250 atoms): 605 to 2,055 s each on 16 vCPUs (AMD EPYC, Intel Xeon).", "r²SCAN relaxation of the stack in our DFT code, 10 runs (250 atoms): 221 to 804 s each on 16 vCPUs (AMD EPYC, Intel Xeon)."]}